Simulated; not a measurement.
{"formula": "La2Ag3Zn2", "space_group": "Cmcm", "property": "Bader charges", "method": {"name": "r²SCAN, with Bader's analysis of the density", "program": "our DFT code", "known_error": "In our tests on over 100 crystals, our DFT code's and VASP's mean charges of an element differed by 0.01 e in the median, and by about 0.3 e at most, in perchlorates, where our DFT code's match a calculation with all the electrons."}, "notes": ["Sites are numbered by element in the order of the structure's list, and are given only where an element's atoms differ by 0.05 e or more.", "A Bader charge is not an oxidation state: in a salt it's usually smaller, and in an alloy it also counts how the atoms share the space.", "Our own script averages the atoms' charges, and gives any maximum of the density on a bond between two like atoms of a non-metal or metalloid to those atoms.", "Electrons between the atoms, as in an electride, count as an atom's unless the density has a maximum there."], "values": {"mean_charges_e": {"La": 1.46, "Ag": -0.85, "Zn": -0.18}, "charges_of_unlike_sites_e": {"Ag1": -0.78, "Ag2": -0.89}, "mean_basin_volumes_Å3": {"La": 24.2, "Ag": 25.5, "Zn": 18.2}}, "structure": {"cell": {"a": 4.423, "b": 19.833, "c": 7.359}, "sites": [["La", "4c", 0, 0.0619, 0.25], ["La", "4c", 0, 0.837, 0.25], ["Ag", "4c", 0, 0.2238, 0.25], ["Ag", "8f", 0, 0.4362, 0.0642], ["Zn", "8f", 0, 0.3103, 0.5663]], "relaxed_in": "r²SCAN", "starting_structure": "a calculated one from the Alexandria database"}, "ground_state": {"method": "r²SCAN", "program": "our DFT code", "energy_above_hull_meV_per_atom": 52, "magnetic_order": "none"}, "run_times": {"this_property": ["Our DFT code, r²SCAN single point with Bader charges (14 atoms, 320 k-points): 29 s on 16 vCPUs (Intel Xeon)."]}}